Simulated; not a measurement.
{"formula": "K2S3", "space_group": "Cmc2_1", "property": "band gap", "method": {"name": "HSE06, without phonons or spin–orbit coupling, but for the values that name the coupling", "program": "dft", "known_error": "In our tests on 150 semiconductors to which it gave 1 to 4 eV, HSE06 missed the measured gap by 0.3 eV on average, and was up to about 1 eV too narrow in ionic ones."}, "notes": ["HSE06's band edges were sought on its k-mesh, at points where the ground state's bands lie at or near their edges, and where its own levels pointed to a narrower gap. So a place that symmetry doesn't fix is usually taken from those bands, and is only rough.", "Coordinates of k are in the reciprocal axes of the conventional cell."], "caution": "The crystal's structure or ground state is in some doubt; see the notes after the results.", "values": {"band_gap_eV": 2.36, "gap_type": "indirect", "valence_top_at": "near k = (0.67, 0, 0)", "conduction_bottom_at": "zone-boundary point k = (0, 1, 0)", "least_direct_gap_eV": 2.42, "least_direct_gap_at": "zone-boundary point k = (0, 1, 0)", "band_gap_with_spin_orbit_eV": 2.35}, "structure": {"cell": {"a": 7.263, "b": 9.904, "c": 7.325}, "sites": [["K", "4a", 0, 0.077, 0], ["K", "4a", 0, 0.395, 0.2266], ["S", "4a", 0, 0.2956, 0.6811], ["S", "8b", 0.2298, 0.341, 0.8424]], "relaxed_in": "r²SCAN+rVV10", "starting_structure": "a measured one from the Crystallography Open Database"}, "ground_state": {"method": "r²SCAN+rVV10", "program": "dft", "energy_above_hull_meV_per_atom": 0, "band_gap_eV": 1.56, "magnetic_order": "none"}, "notes_on_the_results": {"notes": ["At their nearest, the two edges' k-points lie 0.29 Å⁻¹ apart.", "The gap with spin–orbit coupling is HSE06's, less the 0.01 eV that the coupling takes from the gap in r²SCAN on this structure.", "The remaining notes are on the crystal's structure and ground state.", "Learned potentials relaxed some other structures of this formula and put them higher, and DFT didn't calculate them, so one may still be lower."]}, "run_times": {"this_property": ["HSE06 single point with band energies (10 atoms, 48 k-points, bands at 5 k-points): 27 s on 16 vCPUs (AMD EPYC).", "r²SCAN single point, 2 runs (10 atoms): 11 s (48 k-points) and 20 s (144 k-points) on 4 vCPUs.", "r²SCAN single point with band energies, 3 runs (10 atoms, 48 k-points): from 9 s (bands at 17 k-points) to 15 s (bands at 53 k-points) on 4 vCPUs (AMD EPYC), summing to 35 s.", "r²SCAN+SOC single point with band energies (10 atoms, 48 k-points, with a search for the band edges over many further k-points): 26 s on 16 vCPUs (AMD EPYC).", "Together these used 19 vCPU-minutes.", "Of these, the runs added for a study of the band edges with spin–orbit coupling (methods run: r²SCAN, r²SCAN+SOC) used 11 vCPU-minutes.", "A calculation may also rest on runs that weren't added for it."]}}